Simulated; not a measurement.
{"formula": "Lu2V2O7", "space_group": "P1", "property": "lattice thermal conductivity", "of": {"temperature_K": 600}, "method": {"name": "the phonons' Boltzmann equation with three-phonon, four-phonon and isotope scattering but none by spins, and wave-like tunnelling between branches, on forces from r²SCAN+U", "program": "The DFT code, phono3py 4.13 and FourPhonon 1.3, with our own scripts for the force constants", "known_error": "Our test against measurement left out runs that failed such a check."}, "notes": ["The crystal is taken as perfectly ordered, and any mixing of its elements on one kind of site, as in a solid solution, would usually lower the conductivity, and greatly if their masses differ widely.", "The forces are those of the ferromagnetic state that was calculated, at 0 K. Heat that the spins carry is left out, and so is their scattering of phonons. That scattering would lower the lattice's part, above all where the spins are disordered. In our test at 300 K, MnF₂, MnO and MnTe, and NiO and Fe₂O₃ with a U, came out at 0.7 to 1.4 times their measured conductivities, but Cr₂O₃ at 3.4 times.", "An element's sites are numbered in the order in which the structure lists them.", "Wavevectors q are in the reciprocal axes of the conventional cell.", "The remaining notes are on the crystal's structure and ground state.", "The crystal's structure is within 0.1 Å of space group P-1.", "In our tests on oxides, the gap in r²SCAN with a U missed measured ones by 0.5 eV on average, and was about as often too wide as too narrow.", "r²SCAN+U can choose the wrong magnetic order, or give one to a crystal that really has none.", "With a U, an order of the d orbitals can distort a crystal far more than it really does."], "caution": "Some of these results are doubtful; see the notes after them.", "structure": {"cell": {"a": 5.667, "b": 7.197, "c": 8.057, "alpha": 84.3, "beta": 81.08, "gamma": 70.83}, "sites": [["Lu", "1a", 0, 0, 0], ["Lu", "1a", 0.0175, 0.4924, 0.5005], ["Lu", "1a", 0.6219, 0.8105, 0.8109], ["Lu", "1a", 0.64, 0.3031, 0.3127], ["V", "1a", 0.0523, 0.4843, 0.0976], ["V", "1a", 0.0926, 0.9655, 0.5633], ["V", "1a", 0.5417, 0.3391, 0.7522], ["V", "1a", 0.5778, 0.8231, 0.2194], ["O", "1a", 0.2412, 0.9524, 0.7467], ["O", "1a", 0.2643, 0.4499, 0.2603], ["O", "1a", 0.3076, 0.4206, 0.9065], ["O", "1a", 0.3347, 0.8804, 0.4043], ["O", "1a", 0.3751, 0.8512, 0.0591], ["O", "1a", 0.3978, 0.3476, 0.5732], ["O", "1a", 0.7085, 0.0951, 0.8165], ["O", "1a", 0.709, 0.5104, 0.7255], ["O", "1a", 0.7201, 0.0097, 0.2338], ["O", "1a", 0.7596, 0.5721, 0.3053], ["O", "1a", 0.8716, 0.737, 0.0092], ["O", "1a", 0.9143, 0.2884, 0.0838], ["O", "1a", 0.9286, 0.7866, 0.5938], ["O", "1a", 0.9301, 0.2119, 0.4943]], "relaxed_in": "r²SCAN+U (U = 1 eV on V)", "starting_structure": "a calculated one from the Alexandria database"}, "values": {"conductivity_W_per_m_K": null}, "ground_state": {"method": "r²SCAN+U", "program": "dft", "energy_above_hull_meV_per_atom": 58, "magnetic_order": "ferromagnetic", "kind_of_order_is_decided_in_this_method": false}, "notes_on_the_results": {"notes": ["Those differ slightly, which adds to the error of any difference between the runs, and can by itself fail a check.", "The conductivity isn't settled, since the fitted force constants miss the cubic forces by 25.6%, where the limit is 25%. That is a failure of the fit, which in a magnet or a metal can come of the electrons changing their state as the atoms move.", "The solution itself came to 3.11 W/(m K), as a mean over directions. That and the figures below may be far off, and count as no values. The force constants were fitted to the forces in 142 randomly displaced supercells, with Born charges found by perturbation theory with PBEsol+U, on the crystal as relaxed in that, with a U of 2.4 eV on V.", "By direction, the solution came to 3.03 W/(m K) along a, 2.92 along b and 3.19 along c, and its principal values are 2.83, 3.00 and 3.50. The lowest lies 30° from b.", "The heat capacity is 2.75 MJ/(m³ K). In displacements as large as classical thermal motion's, the cubic forces are 23% of the harmonic ones. The strongest bonds set that figure, which says little of a loosely held atom. Over all the modes, most of which carry little heat, the phonons' widths are on average 4.3% of their frequencies. Four-phonon collisions make 10% of the scattering of those that carry the heat.", "Half of the heat is carried by phonons below 49 cm⁻¹, and nine tenths below 142, in a spectrum that reaches 860. Half is carried by free paths of over 24 nm, in modes that hold 0.63% of the heat capacity. Half is carried by phonons that are faster than 2.6 km/s, and half by those that live longer than 7.2 ps. These medians follow whichever modes still carry the heat, so more scattering can raise them.", "By frequency, in steps of 50 cm⁻¹ from zero, the shares of the heat are 52, 33, 6, 2, 1, 1, 1 and 1%, with 4% above 400. By branch, counted from the lowest at each wavevector, the first 6 carry 31, 27, 17, 6, 2 and 1%, and the other 60 together 15%.", "These are the 8 modes with the largest shares of the heat on this mesh of 315 wavevectors, each with its number of equivalent wavevectors, its frequency, speed and lifetime, and their joint share: branch 2 at q = (0, 1/7, 0), ×2, 19 cm⁻¹, 2.9 km/s, 60 ps, 2.9%; branch 1 at q = (0, 0, 1/5), ×2, 21 cm⁻¹, 2.9 km/s, 34 ps, 2.2%; branch 1 at q = (1/9, 1/7, 0), ×2, 21 cm⁻¹, 3.0 km/s, 43 ps, 2.2%; branch 3 at q = (0, 1/7, 0), ×2, 41 cm⁻¹, 5.6 km/s, 12 ps, 2.2%; branch 1 at q = (0, 1/7, 0), ×2, 18 cm⁻¹, 2.6 km/s, 51 ps, 2.0%; branch 1 at q = (1/9, 0, 0), ×2, 14 cm⁻¹, 2.2 km/s, 62 ps, 1.7%; branch 2 at q = (0, 0, 1/5), ×2, 25 cm⁻¹, 3.0 km/s, 24 ps, 1.7%; branch 3 at q = (1/9, 0, 0), ×2, 39 cm⁻¹, 5.5 km/s, 9.5 ps, 1.7%. The modes nearest Γ also stand for the longer waves that the mesh misses, so their shares, and those of the lowest frequencies, depend on the mesh.", "It would be 9% higher without four-phonon scattering, the same with one isotope of each element, and the same by relaxation times, which treat every collision as resisting the flow. Tunnelling between modes gives 21% of it, or 0.67 W/(m K), which is left out of the shares of the heat above. Our own correction for the longest sound waves, which phono3py's mesh samples poorly, gives 12% of the conductivity. In grains of 100 nm, whose walls scatter every phonon, it is 2.47 W/(m K), or 79% as much. That includes 0.67 W/(m K) of tunnelling, which was calculated again with the walls' scattering added to the modes' widths. Of the heat in those grains, tunnelling aside, half is carried below 57 cm⁻¹ and nine tenths below 227, and the lowest three branches carry 67%. With tunnelling, the conductivity within such a grain is 2.43 W/(m K) along a, 2.29 along b and 2.54 along c. Tunnelling isn't calculated again for the mean values without four-phonon scattering and with one isotope of each element, but is held at 0.67 W/(m K).", "By the fitted force constants, the lowest optical mode at Γ is 77 cm⁻¹, moving the atoms mostly along a, with 74% of its kinetic energy on Lu (24% on Lu2 and 21% on Lu3) and 21% on O; and the lowest mode of the waves that double the cell, at q = (1/2, 0, 0), is 45 cm⁻¹, with 71% of its kinetic energy on Lu (31% on Lu4 and 31% on Lu1), 15% on V and 14% on O. A mode can be low because its atoms are heavy, so these shares needn't show which atom is held most loosely.", "At 600 K its phonons are strongly damped. Heat then also shifts their frequencies, which is left out, and can change the value by a third or more.", "A separate calculation of its harmonic spectrum, by frozen waves, found no imaginary mode at its own wavevectors.", "The remaining notes are on the crystal's structure and ground state.", "The crystal's relaxation began in space group C2/m with 11 atoms in the primitive cell, and didn't keep that symmetry.", "Another structure of this formula, one from the Materials Project in space group Fd-3m, lies 23 meV per atom below the crystal.", "The magnetic order is undecided, since the lowest states are too close to rank with confidence.", "The gap depends on the order: in r²SCAN+U and on the same k-points, another state, with opposed spins and no net moment, has a gap that is 0.13 eV wider."]}, "run_times": {"this_property": ["Drawing of randomly displaced supercells: 17 s on 4 vCPUs (AMD EPYC).", "r²SCAN+U single point, 145 runs (spin-polarised): from 94 s (132 atoms, 3 k-points) to 54 min (220 atoms, 2×2×2 k-mesh) on 16 vCPUs (AMD EPYC), summing to 15 h.", "r²SCAN+U single point (132 atoms, 3 k-points, spin-polarised): 17 min on 16 vCPUs (AMD EPYC).", "PBEsol+U single point, 5 runs (spin-polarised): from 27 s (44 atoms, 18 k-points) to 2.6 min (44 atoms, 96 k-points) on 16 vCPUs (AMD EPYC), summing to 6.4 min.", "PBEsol+U search for the lowest filling of the orbitals (44 atoms, 6 k-points, spin-polarised, light settings): 2.9 min on 16 vCPUs (AMD EPYC).", "PBEsol+U relaxation (44 atoms, 32 k-points, spin-polarised, 9 steps): 3.0 min on 16 vCPUs (AMD EPYC).", "PBEsol+U single point with band energies, 3 runs (22 atoms, 140 k-points, spin-polarised): from 50 s (bands at 15 k-points) to 2.2 min (bands at 238 k-points) on 16 vCPUs (AMD EPYC), summing to 4.2 min.", "PBEsol+U DFPT permittivity and Born charges with their ground state (22 atoms, 80 k-points, further k-points of its own for the field's response, spin-polarised): 3.6 min on 16 vCPUs (AMD EPYC).", "phono3py and FourPhonon, phonon Boltzmann transport with three-phonon scattering and randomly sampled four-phonon processes, after a fit of force constants to given forces (22 atoms, 315 three-phonon q-points): 89 min on 16 vCPUs (Intel Xeon).", "Together these used 281 vCPU-hours."]}}